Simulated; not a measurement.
{"material": "amorphous Fe₆₇B₁₆Si₁₂Ta₅", "nominal_atomic_percent": {"B": 16.0, "Fe": 67.0, "Si": 12.0, "Ta": 5.0}, "how_its_cells_were_made": "The learned potential PET-OMat-S 1.0 cooled 4 melts of about 100 atoms (starting temperature 2600 to 2700 K) at 71 to 75 K/ps, with its pressure corrected to DFT's, to 45% of their starting temperature, and then to 300 K in a few ps. VASP, in r²SCAN at one k-point, with collinear spin from a ferromagnetic start, then relaxed each glass's atoms and volume at 0 K. So fast a quench leaves more disorder than a real glass has, and the composition may really crystallise or unmix.", "cell": "Number 1 of 4. One cell's values scatter about the glass's.", "atoms_in_the_cell": {"B": 15, "Fe": 65, "Si": 12, "Ta": 5}, "structure": {"method": "A learned potential's quench, relaxed in r²SCAN by VASP.", "cubic_cell_side_angstrom": 10.248, "positions_angstrom": {"B": [[1.41, 6.57, 0.96], [6.86, 4.99, 5.1], [7.64, 6.51, 7.03], [1.96, 0.1, 9.16], [5.64, 5.88, 4.15], [4.48, 9.11, 6.9], [4.91, 5.77, 10.05], [1.25, 4.45, 5.05], [6.65, 9.67, 2.25], [2.3, 3.67, 3.99], [1.48, 10.07, 5.79], [5.26, 0.16, 1.44], [3.71, 3.95, 2.87], [7.2, 3.71, 9.08], [9.93, 8.68, 1.96]], "Fe": [[5.54, 9.86, 8.55], [4.42, 7.65, 8.55], [5.05, 0.01, 3.49], [0.13, 1.56, 2.02], [0.18, 9.17, 8.42], [1.41, 1.68, 4.61], [2.79, 3.18, 6.25], [5.86, 3.8, 3.39], [2.69, 8.99, 4.5], [5.51, 3.26, 6.14], [3.3, 7.17, 6.18], [1.27, 5.59, 9.53], [1.83, 3.34, 8.48], [5.77, 0.48, 6.32], [3.75, 7.03, 3.57], [9.22, 7.74, 3.75], [10.11, 7.57, 0.1], [2.12, 2.73, 2.27], [6.43, 5.82, 8.71], [2.64, 9.36, 7.52], [3.7, 5.01, 4.87], [1.37, 1.27, 7.35], [8.09, 0.1, 8.02], [8.57, 5.05, 9.95], [8.01, 8.06, 1.53], [0.19, 1.25, 9.49], [8.65, 0.0, 2.29], [4.93, 5.49, 2.14], [5.45, 5.8, 6.5], [6.86, 10.16, 0.2], [6.08, 7.68, 2.87], [10.16, 3.03, 6.1], [9.76, 0.26, 6.16], [2.1, 5.24, 2.36], [8.02, 3.47, 4.5], [7.63, 5.62, 3.14], [8.12, 2.07, 0.18], [2.55, 0.52, 2.76], [2.21, 8.27, 9.95], [6.29, 3.94, 0.68], [0.11, 3.83, 3.44], [9.9, 5.93, 2.03], [3.8, 10.03, 10.19], [3.92, 2.34, 4.24], [5.3, 1.79, 10.22], [7.61, 4.26, 7.07], [7.15, 7.1, 5.02], [3.45, 0.64, 5.81], [2.42, 1.73, 0.16], [8.96, 2.51, 8.21], [6.33, 8.23, 6.93], [1.38, 6.52, 4.31], [7.88, 1.79, 6.16], [5.12, 3.82, 8.47], [3.87, 1.65, 8.19], [5.42, 8.1, 0.48], [0.37, 9.72, 3.78], [6.81, 1.65, 2.22], [1.1, 9.91, 0.94], [1.49, 5.4, 6.76], [3.47, 5.46, 8.22], [0.77, 8.06, 6.02], [9.69, 6.68, 7.94], [1.53, 7.94, 2.4], [3.44, 6.76, 0.89]], "Si": [[3.68, 8.85, 2.03], [5.11, 8.5, 4.98], [8.73, 8.33, 6.53], [9.26, 1.52, 4.15], [9.12, 9.8, 0.06], [10.02, 4.47, 8.05], [6.24, 1.77, 4.47], [6.48, 1.9, 8.15], [8.38, 3.59, 2.05], [6.83, 6.23, 0.86], [1.76, 7.28, 8.0], [4.35, 2.05, 1.98]], "Ta": [[7.51, 9.68, 4.51], [9.37, 5.62, 5.46], [3.47, 4.02, 0.33], [7.76, 7.9, 9.08], [0.38, 3.6, 0.51]]}}, "density": {"method": "The volume that VASP's r²SCAN gave after the learned potential's quench.", "known_error": "Against 31 measured amorphous metals it was 3% high on average, and its root-mean-square error in a change was 9%.", "g_per_cm3": 7.77}}